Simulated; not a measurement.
{"formula": "CaSnS2", "space_group": "P2_1/c", "property": "Mössbauer parameters", "of": {"nucleus": "119Sn"}, "method": {"name": "r²SCAN", "program": "dft", "known_error": "In our tests its isomer shifts missed 27 measured ones by 0.12 mm/s on average, and its splittings were typically a quarter off, and too large for tin(II)."}, "notes": ["The parameters are for atoms at rest. Velocities are for the γ ray of 23.87 keV. The splitting has the sign of eQVzz, for the excited level's tabulated quadrupole moment Q of −132 mb (Stone, IAEA, INDC(NDS)-0833, 2021).", "The isomer shift is against CaSnO₃ or SnO₂, from the density at the nucleus by a straight line that is fitted to the measured shifts of 27 sites. How well it ranks similar crystals hasn't been tested.", "Spin–orbit coupling is left out, which can move the gradients at and beside Sn. In our tests it moved some heavy elements' by next to nothing, and Bi's in Bi₂Se₃ by over half."], "structure": {"cell": {"a": 5.816, "b": 11.506, "c": 5.811, "beta": 93.58}, "sites": [["Ca", "4e", 0.0191, 0.1267, 0.2676], ["Sn", "4e", 0.5068, 0.1244, 0.7915], ["S", "4e", 0.0538, 0.1234, 0.7664], ["S", "4e", 0.4802, 0.6474, 0.1575]], "relaxed_in": "r²SCAN", "starting_structure": "a calculated one from the Open Quantum Materials Database"}, "values": {"sites": {"Sn": {"isomer_shift_mm_per_s": 3.35, "quadrupole_splitting_mm_per_s": 0.94, "Vzz_1e21_V_per_m2": -11.3, "asymmetry": 0.12, "Vzz_axis": "at 52° to its shortest bond (to S)"}}}, "ground_state": {"method": "r²SCAN", "program": "dft", "energy_above_hull_meV_per_atom": 41, "magnetic_order": "none"}, "notes_on_the_results": {"notes": ["By Löwdin's projections, Sn's valence shell holds 1.77 s and 1.81 p electrons, of which the p orbital along the axis of Vzz holds 0.70 electrons, and the two across it 0.55 each on average. These counts move charge from anions to cations, so they compare only between sites with like neighbours, and to about 0.03 electron. In our tests an imbalance of under 0.2 electron followed the gradient poorly. In a few test crystals an s electron was worth about +3.6 mm/s of shift, and a p electron −0.4.", "The remaining notes are on the crystal's structure and ground state.", "At its size, the gap in r²SCAN is typically 20 to 40% too narrow, by our tests, and can be under half the real one."]}, "run_times": {"this_property": ["r²SCAN single point with electric field gradients (16 atoms, 100 k-points): 7 s on 16 vCPUs (AMD EPYC).", "r²SCAN single point (16 atoms, 100 k-points): 10 s on 16 vCPUs (AMD EPYC).", "Together these used 4.5 vCPU-minutes."]}}